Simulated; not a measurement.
{"formula": "NiAu3Sn6", "space_group": "P2_1/c", "property": "orbital make-up of the electronic states", "method": {"name": "r²SCAN, with Löwdin's projections of the states", "program": "our DFT code", "known_error": "In our tests on 61 crystals, our DFT code and VASP agreed within 0.05 eV on a centre and 1 point on a share nine times in ten, but another choice of orbitals often changes a share by 10 to 60% of itself, and typically moves a centre by 0.1 eV, or by 0.3 for an early metal's d and 0.7 for a metal's p."}, "notes": ["Our DFT code projects the states on free atoms' orbitals, made orthogonal by Löwdin's method, and our own script averages over energy, so counts and shares are approximate.", "A shell's centre is the mean energy of the middle 80% of its filled states, over all its element's atoms, and its marks are the means around their 10% and 90% points. Its count includes its share of the bonds, so a formally empty shell has one too.", "Energies are from the Fermi level, and states are counted down to −12 eV, or −17 for Sn 5s and Sn 5p. A shell may have gaps between its marks, so its centre is a mean and needn't be a level. Weight in a distant band can pull a mark far out, and the centre too.", "Densities of states are of both spins, and are converged to about 5%, except beside narrow peaks and in dips. Those at the Fermi level are averaged over about 0.1 eV, so beside a steep edge they take in its tail.", "The rest of the states lies in shells that aren't named, such as most elements' outer s, or in no orbital, as between the atoms. Most metals' empty p shells aren't projected on, so their neighbours' counts and shares take in part of that weight.", "These states are calculated without spin–orbit coupling, which would split Au 5d and Sn 5p.", "The remaining notes are on the crystal's structure and ground state.", "r²SCAN puts grey tin, the reference for Sn, about 0.1 eV per atom too far below white tin, the metal (against the real difference in Mehl et al., arXiv:2010.07168). So a metal's formation energy can be about 0.1 eV too high for each Sn atom, as our fit to measured intermetallics also finds, with a wide scatter. That changes its energy above the hull only where elemental Sn is a competing phase."], "structure": {"cell": {"a": 7.132, "b": 6.531, "c": 11.731, "beta": 124.85}, "sites": [["Ni", "2a", 0, 0, 0], ["Au", "2d", 0.5, 0, 0.5], ["Au", "4e", 0.1948, 0.1756, 0.7137], ["Sn", "4e", 0.0875, 0.1684, 0.42], ["Sn", "4e", 0.243, 0.6316, 0.4081], ["Sn", "4e", 0.3919, 0.5559, 0.7328]], "relaxed_in": "r²SCAN", "starting_structure": "a calculated one from the Alexandria database"}, "values": {"filled_shells": {"Ni 3d": {"electrons_per_atom": 8.9, "centre_eV": -2.15, "lower_mark_eV": -3.4, "upper_mark_eV": -1.1}, "Au 5d": {"electrons_per_atom": 9.6, "centre_eV": -5.2, "lower_mark_eV": -6.4, "upper_mark_eV": -3.8}, "Sn 5s": {"electrons_per_atom": 1.6, "centre_eV": -7.15, "lower_mark_eV": -10.0, "upper_mark_eV": -2.1}, "Sn 5p": {"electrons_per_atom": 2.6, "centre_eV": -3.48, "lower_mark_eV": -7.8, "upper_mark_eV": -0.7}}, "states_at_the_fermi_level_per_eV_per_atom": 0.39, "mean_states_per_eV_per_atom_in_ranges_from_the_fermi_level": {"−1.5 to 0 eV": 0.47, "−0.3 to 0 eV": 0.36, "0 to 0.3 eV": 0.4, "0 to 1.5 eV": 0.41}, "shares_at_the_fermi_level_percent": {"Sn 5p": 60, "Sn 5s": 13, "Ni 3d": 11, "Au 5d": 7, "the rest": 9}, "states_at_the_fermi_level_per_eV_per_atom_of_its_element": {"Ni 3d": 0.43, "Au 5d": 0.091, "Sn 5s": 0.083, "Sn 5p": 0.39}}, "ground_state": {"method": "r²SCAN", "program": "our DFT code", "energy_above_hull_meV_per_atom": 62, "magnetic_order": "none"}, "notes_on_the_results": {"notes": ["Within 1.5 eV of the Fermi level the density of states, per eV and atom and averaged over about 0.1 eV, is highest (0.62) at the lower end of that range. Within 1.5 eV of the Fermi level it is lowest (0.36) at −0.20 eV."]}, "run_times": {"this_property": ["Our DFT code, r²SCAN single point with density of states (20 atoms, 120 k-points, 630-point k-mesh for the density of states): 2.8 min on 16 vCPUs (Intel Xeon)."]}}